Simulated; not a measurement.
{"formula": "AgBiTe2", "space_group": "R-3m", "property": "Raman spectrum", "method": {"name": "harmonic modes at Γ, from force constants by displacements in r²SCAN+rVV10", "program": "The DFT code, with our own scripts for the modes and their symmetries", "known_error": "In our tests on 8 metals, half of 23 measured Raman lines were met within 2.1%, but three were 13 to 15% off."}, "notes": ["The lines' areas aren't calculated.", "The k-points can move a metal's low modes far: in our tests a denser mesh raised one by half in one metal, and made a large imaginary one real in another.", "Wavevectors q are in the reciprocal axes of the conventional cell.", "The vibrations are calculated without spin–orbit coupling, which can shift them with such heavy atoms.", "The remaining notes are on the crystal's structure and ground state.", "r²SCAN+rVV10 puts Cu's and Ag's filled d levels too high, so such a compound's gap is typically 0.6 to 1.1 eV too narrow, and can close."], "caution": "Some of these results are doubtful; see the notes after them.", "values": {"lines_allowed_by_symmetry": 2, "strongest_line_cm-1": null, "strongest_line_percent_of_area": null, "strongest_line_efficiency_1e-9_per_cm_per_sr": null, "total_efficiency_1e-9_per_cm_per_sr": null, "lines": [{"frequency_cm-1": 97, "symmetry": "Eg", "kinetic_energy_and_motion": "Te 100%"}, {"frequency_cm-1": 120, "symmetry": "A1g", "kinetic_energy_and_motion": "Te 100%"}], "optical_modes_by_where_symmetry_allows_them": {"Raman": "A1g + Eg", "infrared": "2A2u + 2Eu"}}, "structure": {"cell": {"a": 4.382, "c": 20.952}, "sites": [["Ag", "3a", 0, 0, 0], ["Bi", "3b", 0, 0, 0.5], ["Te", "6c", 0, 0, 0.2559]], "relaxed_in": "r²SCAN+rVV10", "starting_structure": "a calculated one from the Materials Project"}, "ground_state": {"method": "r²SCAN+rVV10", "program": "dft", "energy_above_hull_meV_per_atom": 13, "magnetic_order": "none"}, "notes_on_the_results": {"notes": ["In r²SCAN+rVV10 the crystal has no gap, so any laser would be in resonance.", "Its harmonic spectrum, by frozen waves, has a mode of 30i cm⁻¹ at q = (0, 0, 3/2), so the crystal may distort at 0 K, and all of this is for the undistorted structure.", "The remaining notes are on the crystal's structure and ground state.", "Learned potentials relaxed some other structures of this formula and put them higher, and DFT didn't calculate them, so one may still be lower."]}, "run_times": {"this_property": ["r²SCAN+rVV10 finite-difference Γ-point phonons with their ground state (4 atoms, 2,048 k-points): 2.0 min on 16 vCPUs (AMD EPYC)."]}}